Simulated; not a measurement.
{"formula": "Pb3(IO3)2Cl4", "space_group": "C2/c", "property": "elastic stiffness", "method": {"name": "r²SCAN, from the stresses under strains of about 1% with the atoms relaxed, at 0 K", "program": "dft", "known_error": "In our tests of r²SCAN on semiconductors and insulators without moments, the bulk modulus was typically 6% from the measured one (167 crystals), and the shear modulus 4%, mostly too high (57)."}, "notes": ["The constants are the independent ones, in Voigt's notation, with x along a and y in the plane of a and b.", "The first three moduli are a polycrystal's, as Hill's means of Reuss's and Voigt's bounds, and they give the sound speeds and the Debye temperature. The hydrostatic bulk modulus is a single crystal's, in the limit of zero pressure. The minimum conductivity is Cahill's estimate of what vibrations alone would carry in the same solid fully disordered, at high temperature, and isn't the crystal's.", "An elastically stable crystal can still have unstable vibrations.", "The values leave out spin–orbit coupling.", "The remaining notes are on the crystal's structure and ground state.", "The gap in r²SCAN is typically 20 to 30% too narrow, by our tests.", "With spin–orbit coupling a gap in r²SCAN is usually too narrow, so it needn't be nearer the real one than the gap without."], "caution": "The crystal's structure or ground state is in some doubt; see the notes after the results.", "structure": {"cell": {"a": 15.474, "b": 7.454, "c": 12.037, "beta": 118.14}, "sites": [["Pb", "4e", 0, 0.174, 0.25], ["Pb", "8f", 0.1972, 0.1423, 0.6765], ["I", "8f", 0.0529, 0.2827, 0.9722], ["Cl", "8f", 0.1227, 0.4551, 0.7681], ["Cl", "8f", 0.2055, 0.0469, 0.3931], ["O", "8f", 0.0054, 0.0856, 0.6223], ["O", "8f", 0.0393, 0.3166, 0.4765], ["O", "8f", 0.1494, 0.1827, 0.1147]], "relaxed_in": "r²SCAN", "starting_structure": "a calculated one from the Materials Project"}, "values": {"bulk_modulus_GPa": 28.5, "shear_modulus_GPa": 13.8, "young_modulus_GPa": 35.7, "poisson_ratio": 0.29, "elastically_stable": true, "elastic_constants_GPa": {"C11": 48.4, "C12": 16.7, "C13": 14.0, "C22": 59.6, "C23": 20.4, "C33": 49.3, "C44": 13.6, "C55": 13.1, "C66": 9.8, "C15": 4.6, "C25": -2.3, "C35": -0.8, "C46": -1.1}, "density_g_per_cm3": 6.04, "hydrostatic_bulk_modulus_GPa": 28.2, "bulk_modulus_bounds_GPa": [28.2, 28.8], "shear_modulus_bounds_GPa": [13.3, 14.4], "universal_anisotropy_index": 0.44, "bulk_over_shear_modulus": 2.06, "young_moduli_along_x_y_z_GPa": [40.0, 47.7, 40.7], "linear_compressibilities_along_x_y_z_per_TPa": [14.4, 8.28, 12.7], "longitudinal_sound_speed_km_per_s": 2.79, "transverse_sound_speed_km_per_s": 1.51, "mean_sound_speed_km_per_s": 1.69, "debye_temperature_K": 184, "minimum_lattice_thermal_conductivity_W_per_m_K": 0.43}, "ground_state": {"method": "r²SCAN", "program": "dft", "energy_above_hull_meV_per_atom": 0, "magnetic_order": "none"}, "notes_on_the_results": {"notes": ["The remaining notes are on the crystal's structure and ground state.", "The ground state's band edges weren't searched for again with spin–orbit coupling, so its gap with that may be too wide."]}, "run_times": {"this_property": ["r²SCAN relaxation in a fixed cell for the elastic constants, 9 runs (30 atoms, 30 k-points): from 18 s (3 steps) to 98 s (7 steps) on 16 vCPUs (Intel Xeon), summing to 10 min."]}}